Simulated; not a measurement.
{"material": "amorphous Si₉₀N₁₀ at 2.528 g/cm³", "nominal_atomic_percent": {"N": 10.0, "Si": 90.0}, "how_its_cells_were_made": "Learned potentials (NEPs) cooled 6 melts of about 100 atoms (starting temperature 2600 to 2900 K) at 4.8 to 72 K/ps, at the stated density. Of several coolings of each, the amorphous one of lowest energy was annealed by the learned potential PET-MAD. The amorphous ones were 4 from NEP89 and 2 from the NEP fitted to PBEsol. VASP, in r²SCAN+rVV10 without spin, then relaxed each glass's atoms at 0 K. Springs hindered gas molecules from forming while it was hot, and where there is Si they also hinder any O from bonding to C or H. The density is an input. So fast a quench leaves far more dangling bonds than a real film has, and the composition may really crystallise or unmix.", "cell": "Number 6 of 6. One cell's values scatter about the glass's.", "atoms_in_the_cell": {"N": 10, "Si": 90}, "structure": {"method": "A learned potential's quench, last relaxed in r²SCAN+rVV10 by our DFT code.", "cubic_cell_side_angstrom": 12.056, "positions_angstrom": {"N": [[2.79, 0.46, 10.34], [7.24, 1.82, 1.67], [4.68, 0.76, 0.44], [5.81, 3.76, 3.24], [2.54, 2.67, 12.03], [0.14, 0.8, 11.1], [3.64, 2.13, 2.65], [7.97, 4.47, 1.76], [5.31, 3.42, 0.59], [1.25, 2.73, 9.5]], "Si": [[7.74, 6.05, 1.01], [0.7, 10.32, 1.4], [5.62, 9.02, 5.54], [3.18, 0.85, 6.98], [6.63, 7.8, 7.35], [0.44, 9.18, 7.12], [11.6, 7.07, 0.35], [7.02, 5.69, 10.86], [0.56, 8.05, 2.19], [11.3, 7.31, 4.05], [2.55, 9.44, 6.3], [0.28, 7.94, 10.37], [5.94, 3.6, 11.01], [7.25, 9.39, 8.94], [5.78, 10.49, 10.4], [9.98, 9.75, 2.01], [5.01, 1.99, 7.79], [0.05, 7.12, 8.19], [9.95, 6.31, 7.69], [4.47, 3.42, 6.03], [3.38, 6.37, 0.27], [6.73, 11.26, 2.94], [6.07, 0.63, 4.66], [4.01, 8.2, 9.41], [0.22, 11.37, 7.91], [8.93, 6.89, 3.84], [10.89, 9.72, 10.2], [2.13, 4.43, 11.81], [8.49, 3.83, 5.39], [3.95, 11.72, 11.35], [8.94, 1.59, 1.3], [8.26, 11.08, 7.69], [2.85, 10.03, 0.49], [6.41, 4.77, 6.02], [8.87, 10.85, 3.74], [11.24, 9.32, 5.23], [3.68, 6.64, 7.73], [4.66, 11.24, 6.0], [11.64, 3.16, 8.93], [3.32, 5.89, 4.2], [5.58, 5.36, 3.96], [9.34, 11.5, 0.4], [9.55, 7.51, 1.29], [8.99, 9.78, 5.8], [2.44, 1.11, 3.43], [2.36, 11.76, 8.82], [3.97, 2.28, 0.91], [11.99, 4.8, 0.57], [7.5, 2.01, 10.1], [6.34, 0.44, 0.99], [9.37, 2.61, 11.3], [2.84, 10.82, 4.27], [10.7, 1.8, 2.82], [3.62, 9.33, 2.59], [10.6, 4.49, 10.72], [2.44, 8.19, 11.1], [11.98, 0.64, 5.99], [10.54, 4.29, 6.65], [4.58, 3.78, 9.18], [2.09, 4.41, 5.63], [1.68, 5.5, 7.7], [1.77, 2.04, 5.51], [11.95, 5.12, 4.82], [9.12, 6.18, 9.91], [7.98, 1.62, 5.66], [6.76, 7.07, 2.87], [11.25, 4.07, 2.77], [10.81, 1.31, 10.09], [5.31, 7.24, 11.17], [1.65, 1.66, 10.83], [2.26, 4.17, 9.49], [8.93, 8.49, 10.34], [7.44, 11.96, 11.09], [2.73, 7.18, 2.38], [0.48, 0.34, 2.46], [7.25, 1.2, 7.84], [9.02, 4.64, 3.2], [6.6, 3.41, 1.79], [3.76, 7.62, 5.66], [11.57, 11.34, 11.77], [5.86, 9.14, 3.15], [5.74, 5.64, 8.04], [5.84, 9.19, 0.35], [0.48, 11.09, 4.4], [9.94, 0.72, 4.76], [3.94, 10.21, 8.16], [8.16, 9.23, 0.35], [10.21, 11.48, 8.88], [4.84, 2.5, 3.92], [8.59, 7.47, 6.16]]}}, "density": {"method": "It's an input.", "g_per_cm3": 2.53}, "pressure": {"method": "The static pressure at that density, in r²SCAN+rVV10 by our DFT code.", "known_error": "It was within 1.5 GPa of VASP's in 19 films. It depends on the quench, and isn't a prediction of a deposited film's stress.", "gpa": 1.8}, "thermal_conductivity": {"method": "Calculated by the harmonic theory of Allen and Feldman, in r²SCAN+rVV10 without spin, by our plane-wave PAW DFT code. That relaxed the cell's atoms again at its volume, to 0.003 eV/Å, and found its force constants by perturbation theory, at 500 eV and the k-point (¼, ¼, ¼). They were interpolated to 4×4×4 wavevectors. The long-ranged forces of the Born charges are left out in this cell, where the filled and empty levels at that k-point, which may be a defect's, lie within 0.5 eV, and the levels there are smeared by 0.05 eV. A mode's diffusivity sums its couplings to the others by the heat flux, and we gave that sum's delta function a Gaussian's standard deviation of 1.2 meV, which is four spacings of the lower half of the modes. The modes have Bose–Einstein statistics, and the structure is frozen at every temperature. Anharmonicity, the long free paths of sound waves, any electrons' heat and a film's interfaces are left out.", "known_error": "It failed its check, and can read far too low. For 17 films of silicon nitride, silicon and carbon at room temperature, it gave a median 0.7 of the measured value, and 0.4 to 1.0 for eight in ten. It told them apart no better than one constant does. Hydrogenated silicon came out at a third of the measured value, and a bulk diamond-like carbon at under a tenth. Three carbon films read 0.8 to 1.5 at room temperature, and 0.4 to 0.9 at 100 K.", "cautions": ["Some of these results are doubtful; see the notes after them."], "at_300_k_w_per_m_k": 0.748, "along_x_y_and_z_at_300_k_w_per_m_k": [0.785, 0.757, 0.702], "by_temperature_w_per_m_k": {"100 K": 0.43, "150 K": 0.576, "200 K": 0.662, "250 K": 0.715, "300 K": 0.748, "400 K": 0.785, "500 K": 0.804, "600 K": 0.815}, "notes_on_the_results": {"cautions": ["In this cell, halving or doubling the Gaussian changes the value at 100 K by 14%."]}}, "run_times": ["r²SCAN+rVV10 relaxation, perturbation theory and Allen–Feldman sums in our DFT code (100 atoms): 643 s on 16 vCPUs (AMD EPYC)."]}